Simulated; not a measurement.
{"series": "Core levels after adsorption of IMe on Si(100)", "what_changes": "how the surface is ended", "about": "These values are gathered from the members' own records, and the series may have further members that aren't given here. A pair of members is compared in the methods that have both. The methods disagree on it if two put it in opposite orders, each by more than any stated margin, and it's otherwise too close to tell if one is within that margin. Signs are counted likewise. A percentage is null where the mean size is within the margin. Agreement between methods doesn't show that they're right.", "quantities": [{"quantity": "C 1s binding energy from the clean face's vacuum level, in eV", "methods_and_checks": ["Plane-wave PAW DFT in VASP 6.6.1, as the difference of total energies with and without a core hole, corrected on a surface for the hole's periodic images. Each functional takes the same structure, which r²SCAN+rVV10 in our DFT code relaxed, mostly from a learned potential's proposal. Each element's binding energies are tied to one measured line, so the functionals' agreement on their size shows little, and it's their changes between members that test them. The runs have a frozen core, and on our test molecules r²SCAN's 2p shifts of Al, Si, P and S were on average 6 to 7% larger than all-electron PySCF's, by up to 0.6 eV, and some metals' were off by as large a share or more. A small shift whose initial- and final-state parts nearly cancel can be off by a larger one. A member with unlike atoms of an element gives the sort that its note names. Unless the quantity names an element, that atom can be of another element from one member to the next, as the one that binds comes first. Outside metals each face has its own zero, its vacuum level, so a change of binding energy between faces includes that of their potentials, and spectra wouldn't show it as it stands. Members can differ in their site and coverage, and their own records have the known errors."], "members": [{"member": "Si(100)-(2×1), with one Cl on each dimer atom", "note": "1s of C in IMe, bonded to 2 N, and to Si of the surface; its own record has a doubt. Its energy was slow to settle, probably as electrons drifted into a level that the hole pulls down, so every functional's value may include some or all of that transfer.", "r²SCAN": 292.12, "HSE06": 292.33, "PBEsol": 292.08}, {"member": "Si(100)-(2×1), with one OH and one H on each dimer, and every OH on the same side of the row", "note": "1s of C in IMe (which has no bond to the surface), bonded to 3 H and N", "r²SCAN": 291.48, "HSE06": 291.51, "PBEsol": 291.42}]}, {"quantity": "shift from free IMe's C bonded to 2 N, in eV", "methods_and_checks": ["Plane-wave PAW DFT in VASP 6.6.1, as the difference of total energies with and without a core hole, corrected on a surface for the hole's periodic images. Each functional takes the same structure, which r²SCAN+rVV10 in our DFT code relaxed, mostly from a learned potential's proposal. Each element's binding energies are tied to one measured line, so the functionals' agreement on their size shows little, and it's their changes between members that test them. The runs have a frozen core, and on our test molecules r²SCAN's 2p shifts of Al, Si, P and S were on average 6 to 7% larger than all-electron PySCF's, by up to 0.6 eV, and some metals' were off by as large a share or more. A small shift whose initial- and final-state parts nearly cancel can be off by a larger one. A member with unlike atoms of an element gives the sort that its note names. Unless the quantity names an element, that atom can be of another element from one member to the next, as the one that binds comes first. Outside metals each face has its own zero, its vacuum level, so a change of binding energy between faces includes that of their potentials, and spectra wouldn't show it as it stands. Members can differ in their site and coverage, and their own records have the known errors."], "members": [{"member": "Si(100)-(2×1), with one Cl on each dimer atom", "note": "1s of C in IMe, bonded to 2 N, and to Si of the surface; counted from free IMe's C bonded to 2 N; its own record has a doubt. Its energy was slow to settle, probably as electrons drifted into a level that the hole pulls down, so every functional's value may include some or all of that transfer.", "r²SCAN": 2.07, "HSE06": 2.09, "PBEsol": 1.89}, {"member": "Si(100)-(2×1), with one OH and one H on each dimer, and every OH on the same side of the row", "note": "1s of C in IMe (which has no bond to the surface), bonded to 2 N; counted from free IMe's C bonded to 2 N; its own record has a doubt. Its energy was slow to settle, probably as electrons drifted into a level that the hole pulls down, so every functional's value may include some or all of that transfer. Its values, but for PBEsol's, are from a second start, which stops sooner, with less transfer of electrons, and where a transfer is real the first may be the better.", "HSE06": 0.35, "PBEsol": 0.37}]}, {"quantity": "N 1s binding energy from the clean face's vacuum level, in eV", "methods_and_checks": ["Plane-wave PAW DFT in VASP 6.6.1, as the difference of total energies with and without a core hole, corrected on a surface for the hole's periodic images. Each functional takes the same structure, which r²SCAN+rVV10 in our DFT code relaxed, mostly from a learned potential's proposal. Each element's binding energies are tied to one measured line, so the functionals' agreement on their size shows little, and it's their changes between members that test them. The runs have a frozen core, and on our test molecules r²SCAN's 2p shifts of Al, Si, P and S were on average 6 to 7% larger than all-electron PySCF's, by up to 0.6 eV, and some metals' were off by as large a share or more. A small shift whose initial- and final-state parts nearly cancel can be off by a larger one. A member with unlike atoms of an element gives the sort that its note names. Unless the quantity names an element, that atom can be of another element from one member to the next, as the one that binds comes first. Outside metals each face has its own zero, its vacuum level, so a change of binding energy between faces includes that of their potentials, and spectra wouldn't show it as it stands. Members can differ in their site and coverage, and their own records have the known errors."], "members": [{"member": "Si(100)-(2×1), with one Cl on each dimer atom", "note": "1s of N in IMe, bonded to 3 C; its own record has a doubt. Its energy was slow to settle, probably as electrons drifted into a level that the hole pulls down, so every functional's value may include some or all of that transfer.", "HSE06": 406.92, "PBEsol": 406.78}, {"member": "Si(100)-(2×1), with one OH and one H on each dimer, and every OH on the same side of the row", "note": "1s of N in IMe (which has no bond to the surface), bonded to 3 C; its own record has a doubt. Its energy was slow to settle, probably as electrons drifted into a level that the hole pulls down, so every functional's value may include some or all of that transfer.", "HSE06": 406.1, "PBEsol": 406.16}]}, {"quantity": "shift from free IMe's N bonded to 3 C, in eV", "methods_and_checks": ["Plane-wave PAW DFT in VASP 6.6.1, as the difference of total energies with and without a core hole, corrected on a surface for the hole's periodic images. Each functional takes the same structure, which r²SCAN+rVV10 in our DFT code relaxed, mostly from a learned potential's proposal. Each element's binding energies are tied to one measured line, so the functionals' agreement on their size shows little, and it's their changes between members that test them. The runs have a frozen core, and on our test molecules r²SCAN's 2p shifts of Al, Si, P and S were on average 6 to 7% larger than all-electron PySCF's, by up to 0.6 eV, and some metals' were off by as large a share or more. A small shift whose initial- and final-state parts nearly cancel can be off by a larger one. A member with unlike atoms of an element gives the sort that its note names. Unless the quantity names an element, that atom can be of another element from one member to the next, as the one that binds comes first. Outside metals each face has its own zero, its vacuum level, so a change of binding energy between faces includes that of their potentials, and spectra wouldn't show it as it stands. Members can differ in their site and coverage, and their own records have the known errors."], "members": [{"member": "Si(100)-(2×1), with one Cl on each dimer atom", "note": "1s of N in IMe, bonded to 3 C; counted from free IMe's N bonded to 3 C; its own record has a doubt. Its energy was slow to settle, probably as electrons drifted into a level that the hole pulls down, so every functional's value may include some or all of that transfer.", "HSE06": 1.08, "PBEsol": 0.82}, {"member": "Si(100)-(2×1), with one OH and one H on each dimer, and every OH on the same side of the row", "note": "1s of N in IMe (which has no bond to the surface), bonded to 3 C; counted from free IMe's N bonded to 3 C; its own record has a doubt. Its energy was slow to settle, probably as electrons drifted into a level that the hole pulls down, so every functional's value may include some or all of that transfer.", "HSE06": 0.26, "PBEsol": 0.2}]}, {"quantity": "shift from free IMe's C bonded to 3 H and N, in eV", "methods_and_checks": ["Plane-wave PAW DFT in VASP 6.6.1, as the difference of total energies with and without a core hole, corrected on a surface for the hole's periodic images. Each functional takes the same structure, which r²SCAN+rVV10 in our DFT code relaxed, mostly from a learned potential's proposal. Each element's binding energies are tied to one measured line, so the functionals' agreement on their size shows little, and it's their changes between members that test them. The runs have a frozen core, and on our test molecules r²SCAN's 2p shifts of Al, Si, P and S were on average 6 to 7% larger than all-electron PySCF's, by up to 0.6 eV, and some metals' were off by as large a share or more. A small shift whose initial- and final-state parts nearly cancel can be off by a larger one. A member with unlike atoms of an element gives the sort that its note names. Unless the quantity names an element, that atom can be of another element from one member to the next, as the one that binds comes first. Outside metals each face has its own zero, its vacuum level, so a change of binding energy between faces includes that of their potentials, and spectra wouldn't show it as it stands. Members can differ in their site and coverage, and their own records have the known errors."], "members": [{"member": "Si(100)-(2×1), with one Cl on each dimer atom", "note": "1s of C in IMe, bonded to 3 H and N; counted from free IMe's C bonded to 3 H and N", "r²SCAN": -0.38, "HSE06": -0.34, "PBEsol": -0.53}, {"member": "Si(100)-(2×1), with one OH and one H on each dimer, and every OH on the same side of the row", "note": "1s of C in IMe (which has no bond to the surface), bonded to 3 H and N; counted from free IMe's C bonded to 3 H and N", "r²SCAN": -0.27, "HSE06": -0.26, "PBEsol": -0.31}], "agreement": {"margin": 0.1, "all methods": {"on_each_member's_sign": {"agree": 2, "disagree": 0}, "on_each_pair's_order": {"agree": 0, "disagree": 0, "too_close_to_tell": 1}}, "HSE06 against r²SCAN": {"on_each_member's_sign": {"agree": 2, "disagree": 0}, "on_each_pair's_order": {"agree": 0, "disagree": 0, "too_close_to_tell": 1}, "mean_difference": 0.025, "mean_absolute_difference_as_percent_of_the_mean_size": 7.7, "mean_absolute_difference_in_changes_between_members_as_percent_of_their_mean_size": 27.3}, "PBEsol against r²SCAN": {"on_each_member's_sign": {"agree": 2, "disagree": 0}, "on_each_pair's_order": {"agree": 1, "disagree": 0}, "mean_difference": -0.095, "mean_absolute_difference_as_percent_of_the_mean_size": 29.2, "mean_absolute_difference_in_changes_between_members_as_percent_of_their_mean_size": 100.0}}}, {"quantity": "shift from free IMe's C bonded to H, C and N, in eV", "methods_and_checks": ["Plane-wave PAW DFT in VASP 6.6.1, as the difference of total energies with and without a core hole, corrected on a surface for the hole's periodic images. Each functional takes the same structure, which r²SCAN+rVV10 in our DFT code relaxed, mostly from a learned potential's proposal. Each element's binding energies are tied to one measured line, so the functionals' agreement on their size shows little, and it's their changes between members that test them. The runs have a frozen core, and on our test molecules r²SCAN's 2p shifts of Al, Si, P and S were on average 6 to 7% larger than all-electron PySCF's, by up to 0.6 eV, and some metals' were off by as large a share or more. A small shift whose initial- and final-state parts nearly cancel can be off by a larger one. A member with unlike atoms of an element gives the sort that its note names. Unless the quantity names an element, that atom can be of another element from one member to the next, as the one that binds comes first. Outside metals each face has its own zero, its vacuum level, so a change of binding energy between faces includes that of their potentials, and spectra wouldn't show it as it stands. Members can differ in their site and coverage, and their own records have the known errors."], "members": [{"member": "Si(100)-(2×1), with one Cl on each dimer atom", "note": "1s of C in IMe, bonded to H, C and N; counted from free IMe's C bonded to H, C and N; its own record has a doubt. Its energy was slow to settle, probably as electrons drifted into a level that the hole pulls down, so every functional's value may include some or all of that transfer.", "HSE06": 0.97, "PBEsol": 0.8}, {"member": "Si(100)-(2×1), with one OH and one H on each dimer, and every OH on the same side of the row", "note": "1s of C in IMe (which has no bond to the surface), bonded to H, C and N; counted from free IMe's C bonded to H, C and N", "r²SCAN": 0.33, "HSE06": 0.34, "PBEsol": 0.31}]}]}